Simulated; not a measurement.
{"formula": "SrNbO2N", "space_group": "Ima2", "property": "orbital make-up of the electronic states", "method": {"name": "r²SCAN, with Löwdin's projections of the states", "program": "our DFT code", "known_error": "In our tests on 61 crystals, our DFT code and VASP agreed within 0.05 eV on a centre and 1 point on a share nine times in ten, but another choice of orbitals often changes a share by 10 to 60% of itself, and typically moves a centre by 0.1 eV, or by 0.3 for an early metal's d and 0.7 for a metal's p."}, "notes": ["Our DFT code projects the states on free atoms' orbitals, made orthogonal by Löwdin's method, and our own script averages over energy, so counts and shares are approximate.", "A shell's centre is the mean energy of the middle 80% of its filled states, over all its element's atoms, and its marks are the means around their 10% and 90% points. Its count includes its share of the bonds, so a formally empty shell has one too.", "What a shell has below the lowest energy that is counted, as in the 2s bands of N, O and F, is left out, so its count can be short.", "Energies are from the valence-band top, and states are counted down to −12 eV. A shell may have gaps between its marks, so its centre is a mean and needn't be a level. Weight in a distant band can pull a mark far out, and the centre too.", "The shares of the highest filled and the lowest empty state are means over any states that are degenerate with them. Those within 0.3 eV can differ, since a flatter band nearby can outweigh that state.", "The rest of the states lies in shells that aren't named, such as most elements' outer s, or in no orbital, as between the atoms. Most metals' empty p shells aren't projected on, so their neighbours' counts and shares take in part of that weight.", "The empty d shell of Sr is projected on for the shares, and not for the counts.", "The d shell of Sr is wide enough to take in part of the neighbours' states, so its weight in the filled states can be too high."], "values": {"filled_shells": {"Nb 4d": {"electrons_per_atom": 2.7, "centre_eV": -4.31, "lower_mark_eV": -5.7, "upper_mark_eV": -2.0}, "O 2p": {"electrons_per_atom": 5.0, "centre_eV": -3.62, "lower_mark_eV": -5.5, "upper_mark_eV": -1.7}, "N 2p": {"electrons_per_atom": 4.2, "centre_eV": -2.45, "lower_mark_eV": -4.7, "upper_mark_eV": -0.9}}, "shares_within_0.3_eV_of_the_valence_band_top_percent": {"N 2p": 75, "O 2p": 13, "Nb 4d": 6, "Sr 4d": 4, "the rest": 2}, "shares_within_0.3_eV_of_the_conduction_band_bottom_percent": {"Nb 4d": 89, "N 2p": 4, "Sr 4d": 3, "O 2p": 3, "the rest": 1}, "shares_of_the_highest_filled_state_percent": {"N 2p": 79, "O 2p": 13, "Sr 4d": 3, "Nb 4d": 3, "the rest": 1}, "shares_of_the_lowest_empty_state_percent": {"Nb 4d": 91, "Sr 4d": 5, "O 2p": 2, "N 2p": 2}}, "structure": {"cell": {"a": 5.705, "b": 5.731, "c": 8.059}, "sites": [["Sr", "4b", 0.25, 0.2464, 0], ["Nb", "4b", 0.25, 0.7353, 0.2469], ["O", "4a", 0, 0, 0.1993], ["O", "4b", 0.25, 0.6947, 0.9823], ["N", "4a", 0, 0, 0.7576]], "relaxed_in": "r²SCAN", "starting_structure": "a calculated one from the Open Quantum Materials Database"}, "ground_state": {"method": "r²SCAN", "program": "our DFT code", "energy_above_hull_meV_per_atom": 10, "magnetic_order": "none"}, "notes_on_the_results": {"notes": ["The remaining notes are on the crystal's structure and ground state.", "The crystal's relaxation began in space group C2 with 10 atoms in the primitive cell, and ended within 0.03 Å of the higher symmetry of space group Ima2.", "The crystal lies 10 meV per atom above another structure of this formula, one from OQMD in space group Ima2 too but with its atoms arranged differently.", "At its size, the gap in r²SCAN is typically 20 to 40% too narrow, by our tests, and can be under half the real one."]}, "run_times": {"this_property": ["Our DFT code, r²SCAN single point with density of states, 2 runs (10 atoms, 252 k-points, 2,016-point k-mesh for the density of states): 40 to 44 s each on 16 vCPUs (AMD EPYC).", "Of these, the runs added for the analysis of the shells (methods run: r²SCAN) used 12 vCPU-minutes.", "Of these, the runs added for the analysis of the band edges (methods run: r²SCAN) used 11 vCPU-minutes.", "A calculation may also rest on runs that weren't added for it."]}}